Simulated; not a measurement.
{"material": "amorphous Al₄₂B₂₉Ca₁₇Si₁₂ oxide", "family": "silicate glasses and oxynitrides", "design": {"base": "Al", "second": "B", "second_percent": 29, "third": "Si", "third_percent": 12, "fourth": "Ca", "fourth_percent": 17, "nitrogen": 0}, "nominal_atomic_percent": {"Al": 16.97, "B": 11.72, "Ca": 6.87, "O": 59.6, "Si": 4.85}, "method": "One cell of this glass, which learned potentials quenched from the melt and DFT then relaxed. One cell's values scatter about the glass's. Springs kept the hot anions from pairing. So fast a quench leaves more disorder than a real glass has, and the composition may really crystallise or unmix. VASP then calculated the cells in r²SCAN+rVV10 at one k-point, without spin. A cell counts as relaxed if no force is over 0.15 eV/Å. A learned potential proposes how the ions follow a strain or a field, and directions in which it slides are pinned. That can leave one cell's modulus a fifth too high. The moduli are Voigt's averages, an upper bound. Neighbours are counted within 1.32 times the cation's usual distance to its three nearest anions, and their means are over the cations. The mean bond length averages each kind of bond's median. The formation energy is from the elements' crystals and molecules, whose runs had their own cutoff and k-meshes, with no correction. The electrons' responses are plain r²SCAN's. The spectrum is of independent electrons on a finer mesh, with the empty bands raised by HSE06's shift. Tauc's line is fitted where α is 30,000 to 200,000 per cm, and no gap is given where it ends well below the cells' lowest transitions. The index is at 633 nm, from ε∞ in a finite field, with that spectrum's dispersion.", "check_against_measurements": {"summary": "Against measurements on dense films and bulk glasses of oxides and oxynitrides, this method's mean error, and its root-mean-square error in a change, were: density 1% low and 5% (45 cases); Young's modulus 18% low and 21% (29 cases); index 1% high and 3% (34 cases); dielectric constant κ 3% low and 37% (76 cases); Tauc gap 13% low and 23% (31 cases, and 1 with no value). Over amorphous materials of all sorts, they were 1% high and 2% for 50 bond lengths, and 1% high and 13% for 53 coordination numbers. No formation energy or thermal conductivity was compared.", "properties": {"density": {"bar": "met", "least_change_taken_as_resolved": "12%"}, "Young's modulus": {"bar": "missed, with an error in a change of 21% (23% among films), against a bar of 11% and 64% for predicting no change", "least_change_taken_as_resolved": "26%"}, "refractive index": {"bar": "missed, with an error in a change of 4.1% among films, against a bar of 3.5% and 19% for predicting no change", "least_change_taken_as_resolved": "7%"}, "dielectric constant κ": {"bar": "missed, with an error in a change of 37% (45% among films), against a bar of 15% and 90% for predicting no change", "least_change_taken_as_resolved": "45%"}, "Tauc gap": {"bar": "missed, with an error in a change of 23%, against a bar of 9% and 39% for predicting no change", "least_change_taken_as_resolved": "26%"}, "mean bond length": {"bar": "missed, with an error in a change of 2.7% among films, against a bar of 2% and 22% for predicting no change", "least_change_taken_as_resolved": "4%"}, "mean coordination number": {"bar": "missed, with an error in a change of 13% (15% among films), against a bar of 10% and 69% for predicting no change", "least_change_taken_as_resolved": "17%"}}}, "atoms_in_the_cell": {"Al": 18, "B": 12, "Ca": 7, "O": 60, "Si": 4}, "density_g_per_cm3": 2.496, "youngs_modulus_gpa": 76.11, "mean_coordination": 4.073, "mean_bond_length_angstrom": 1.8, "formation_energy_ev_per_atom": -3.051, "bulk_modulus_gpa": 66.873, "shear_modulus_gpa": 29.043, "failures": [], "structure_from_the_learned_potential": {"cubic_cell_side_angstrom": 10.949, "positions_angstrom": {"Al": [[10.142, 8.736, 10.832], [10.169, 9.812, 7.928], [1.622, 1.16, 8.36], [6.668, 9.668, 1.755], [10.638, 2.906, 1.972], [10.544, 4.176, 8.477], [2.753, 3.389, 1.256], [10.364, 7.551, 5.837], [8.128, 10.861, 10.061], [8.638, 5.211, 5.846], [6.2, 4.756, 1.64], [1.492, 3.028, 6.549], [5.077, 2.85, 3.57], [4.246, 6.285, 3.928], [3.993, 5.992, 0.848], [2.416, 5.512, 8.074], [8.025, 0.369, 6.256], [3.341, 9.022, 1.95]], "B": [[2.992, 10.559, 10.553], [6.142, 8.897, 9.051], [5.885, 4.916, 5.438], [9.705, 5.257, 3.24], [6.159, 0.291, 4.25], [6.103, 0.226, 8.082], [9.194, 2.568, 10.413], [0.663, 9.401, 2.137], [0.131, 10.12, 4.447], [1.759, 5.671, 5.41], [4.691, 8.748, 10.926], [3.942, 9.04, 4.253]], "Ca": [[2.346, 0.905, 2.767], [0.652, 6.445, 1.368], [7.894, 1.529, 2.186], [6.723, 8.243, 5.802], [7.694, 3.22, 8.081], [3.673, 9.24, 7.627], [4.793, 2.186, 6.77]], "O": [[2.471, 0.528, 9.711], [0.427, 2.86, 5.23], [4.06, 7.934, 3.36], [2.484, 5.144, 1.034], [8.733, 6.962, 5.864], [5.595, 3.209, 8.832], [9.285, 7.373, 0.52], [5.591, 6.213, 5.093], [0.575, 6.254, 5.609], [6.968, 1.127, 7.48], [5.033, 9.425, 1.221], [2.704, 10.466, 0.942], [10.85, 0.314, 5.153], [10.665, 9.64, 1.229], [3.456, 10.086, 3.522], [8.542, 1.586, 9.698], [7.62, 5.671, 1.598], [4.829, 5.604, 2.406], [9.425, 2.423, 0.784], [3.611, 4.884, 9.038], [9.582, 6.638, 2.972], [6.385, 10.945, 2.947], [1.268, 2.504, 1.49], [0.587, 10.812, 7.923], [2.294, 7.285, 8.051], [2.616, 1.784, 6.967], [6.872, 10.536, 5.186], [9.109, 4.647, 4.264], [3.708, 2.916, 10.811], [9.913, 1.932, 3.259], [6.982, 4.602, 6.192], [10.828, 8.902, 4.907], [2.64, 5.832, 4.435], [1.582, 8.388, 2.116], [8.844, 1.804, 5.689], [10.538, 4.612, 2.351], [6.368, 3.209, 2.413], [2.159, 4.715, 6.5], [3.583, 2.804, 2.721], [5.88, 8.413, 7.862], [5.021, 3.937, 4.994], [10.706, 8.051, 7.618], [3.782, 7.67, 0.508], [7.491, 8.255, 2.362], [9.447, 4.478, 7.201], [6.698, 10.306, 9.072], [9.475, 3.734, 9.764], [0.565, 7.871, 10.118], [4.846, 0.17, 7.749], [8.811, 9.957, 6.908], [7.701, 10.659, 0.747], [0.668, 10.331, 3.192], [3.884, 9.598, 10.023], [5.296, 4.945, 0.044], [0.739, 2.862, 8.184], [0.668, 5.612, 8.723], [4.34, 8.938, 5.515], [9.429, 9.749, 9.592], [5.905, 8.323, 10.256], [5.437, 1.411, 4.574]], "Si": [[10.229, 1.798, 4.847], [8.409, 7.043, 1.846], [0.772, 7.294, 8.654], [4.578, 3.871, 9.869]]}}, "structure_relaxed_by_dft": {"cubic_cell_side_angstrom": 10.94, "positions_angstrom": {"Al": [[10.124, 8.727, 10.825], [10.176, 9.801, 7.919], [1.627, 1.154, 8.342], [6.662, 9.659, 1.753], [10.627, 2.9, 1.962], [10.542, 4.179, 8.476], [2.747, 3.383, 1.253], [10.356, 7.548, 5.833], [8.119, 10.845, 10.04], [8.636, 5.214, 5.848], [6.2, 4.746, 1.641], [1.488, 3.038, 6.542], [5.065, 2.85, 3.57], [4.256, 6.286, 3.923], [3.992, 5.981, 0.85], [2.426, 5.517, 8.071], [8.016, 0.378, 6.255], [3.344, 9.002, 1.953]], "B": [[2.984, 10.549, 10.539], [6.127, 8.88, 9.041], [5.895, 4.918, 5.435], [9.698, 5.257, 3.232], [6.146, 0.288, 4.251], [6.087, 0.226, 8.081], [9.179, 2.562, 10.4], [0.667, 9.375, 2.158], [0.138, 10.128, 4.458], [1.76, 5.674, 5.399], [4.687, 8.734, 10.917], [3.946, 9.039, 4.256]], "Ca": [[2.352, 0.893, 2.735], [0.654, 6.44, 1.363], [7.877, 1.519, 2.173], [6.722, 8.243, 5.811], [7.698, 3.218, 8.06], [3.632, 9.253, 7.611], [4.792, 2.186, 6.767]], "O": [[2.466, 0.536, 9.705], [0.424, 2.88, 5.22], [4.075, 7.935, 3.358], [2.485, 5.134, 1.031], [8.723, 6.963, 5.867], [5.606, 3.194, 8.833], [9.246, 7.37, 0.492], [5.607, 6.218, 5.081], [0.576, 6.263, 5.583], [6.948, 1.13, 7.467], [5.025, 9.423, 1.218], [2.686, 10.438, 0.937], [10.842, 0.339, 5.152], [10.643, 9.589, 1.258], [3.462, 10.086, 3.522], [8.525, 1.579, 9.681], [7.619, 5.659, 1.607], [4.832, 5.602, 2.403], [9.408, 2.417, 0.783], [3.613, 4.868, 9.033], [9.587, 6.644, 2.949], [6.38, 10.927, 2.949], [1.263, 2.497, 1.467], [0.628, 10.767, 7.898], [2.297, 7.289, 8.046], [2.613, 1.789, 6.954], [6.858, 10.53, 5.195], [9.089, 4.661, 4.259], [3.717, 2.901, 10.812], [9.898, 1.936, 3.251], [6.984, 4.599, 6.199], [10.817, 8.915, 4.93], [2.658, 5.831, 4.434], [1.594, 8.366, 2.14], [8.825, 1.816, 5.68], [10.537, 4.605, 2.347], [6.357, 3.199, 2.417], [2.155, 4.723, 6.499], [3.57, 2.801, 2.722], [5.834, 8.401, 7.855], [5.027, 3.937, 4.987], [10.696, 8.039, 7.613], [3.776, 7.658, 0.512], [7.478, 8.249, 2.369], [9.459, 4.481, 7.192], [6.691, 10.287, 9.056], [9.467, 3.73, 9.754], [0.568, 7.872, 10.119], [4.824, 0.177, 7.762], [8.806, 9.968, 6.919], [7.693, 10.639, 0.736], [0.683, 10.323, 3.202], [3.881, 9.586, 10.006], [5.292, 4.932, 0.051], [0.734, 2.851, 8.18], [0.677, 5.609, 8.725], [4.337, 8.933, 5.521], [9.44, 9.754, 9.582], [5.907, 8.307, 10.252], [5.416, 1.407, 4.569]], "Si": [[10.216, 1.817, 4.839], [8.397, 7.04, 1.838], [0.774, 7.293, 8.654], [4.584, 3.859, 9.864]]}}, "run_times": ["melt and quench on the learned potential PET-MAD-S 1.6 (with VASP's single points, to correct its pressure), 6 runs (99 to 104 atoms): 5,958 to 11,538 s each on 4 vCPUs (AMD EPYC, Intel Xeon).", "r²SCAN+rVV10 relaxation in VASP, 6 runs (99 to 104 atoms): 247 to 990 s each on 16 vCPUs (AMD EPYC, Intel Xeon).", "r²SCAN response to a field in VASP, 4 runs (99 to 104 atoms): 798 to 1,669 s each on 16 vCPUs (AMD EPYC).", "r²SCAN+rVV10 force constants in VASP, 4 runs (99 to 104 atoms): 513 to 739 s each on 16 vCPUs (AMD EPYC).", "r²SCAN+rVV10 elastic constants in VASP, 6 runs (99 to 104 atoms): 705 to 1,365 s each on 16 vCPUs (AMD EPYC).", "HSE06 levels in VASP, 4 runs (99 to 104 atoms): 156 to 180 s each on 16 vCPUs (AMD EPYC).", "r²SCAN optical spectrum in VASP, 4 runs (99 to 104 atoms): 411 to 1,553 s each on 16 vCPUs (AMD EPYC)."]}